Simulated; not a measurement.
{"material": "amorphous Hf₄₃Al₃₂Ti₂₅ oxide", "family": "amorphous high-κ oxides", "design": {"base": "Hf", "second": "Al", "second_percent": 32, "third": "Ti", "third_percent": 25, "fourth": null, "fourth_percent": 0, "nitrogen": 0}, "nominal_atomic_percent": {"Al": 11.27, "Hf": 15.14, "O": 64.79, "Ti": 8.8}, "method": "The learned potential PET-MAD-S 1.6 cooled 6 melts of about 100 atoms (starting temperature 3800 to 4400 K) at 83 to 98 K/ps, with its pressure corrected to DFT's, to 45% of their starting temperature, and then to 300 K in a few ps. r²SCAN+rVV10 then relaxed each glass's atoms and volume at 0 K. Springs kept the hot anions from pairing. So fast a quench leaves more disorder than a real glass has, and the composition may really crystallise or unmix. VASP then calculated the cells in r²SCAN+rVV10 at one k-point, without spin. A cell counts as relaxed if no force is over 0.15 eV/Å. A learned potential proposes how the ions follow a strain or a field, and directions in which it slides are pinned. That can leave one cell's modulus a fifth too high. The moduli are Voigt's averages, an upper bound. Neighbours are counted within 1.32 times the cation's usual distance to its three nearest anions, and their means are over the cations. The mean bond length averages each kind of bond's median. The formation energy is from the elements' crystals and molecules, whose runs had their own cutoff and k-meshes, with no correction. The electrons' responses are plain r²SCAN's. The spectrum is of independent electrons on a finer mesh, with the empty bands raised by HSE06's shift. Tauc's line is fitted where α is 30,000 to 200,000 per cm, and no gap is given where it ends well below the cells' lowest transitions. The index is at 633 nm, from ε∞ in a finite field, with that spectrum's dispersion.", "check_against_measurements": {"summary": "Against measurements on dense films and bulk glasses of oxides and oxynitrides, this method's mean error, and its root-mean-square error in a change, were: density 1% low and 5% (45 cases); Young's modulus 18% low and 21% (29 cases); index 1% high and 3% (34 cases); dielectric constant κ 3% low and 37% (76 cases); Tauc gap 13% low and 23% (31 cases, and 1 with no value). Over amorphous materials of all sorts, they were 1% high and 2% for 50 bond lengths, and 1% high and 13% for 53 coordination numbers. No formation energy or thermal conductivity was compared.", "properties": {"density": {"bar": "met", "least_change_taken_as_resolved": "12%"}, "Young's modulus": {"bar": "missed, with an error in a change of 21% (23% among films), against a bar of 11% and 64% for predicting no change", "least_change_taken_as_resolved": "26%"}, "refractive index": {"bar": "missed, with an error in a change of 4.1% among films, against a bar of 3.5% and 19% for predicting no change", "least_change_taken_as_resolved": "7%"}, "dielectric constant κ": {"bar": "missed, with an error in a change of 37% (45% among films), against a bar of 15% and 90% for predicting no change", "least_change_taken_as_resolved": "57%"}, "Tauc gap": {"bar": "missed, with an error in a change of 23%, against a bar of 9% and 39% for predicting no change", "least_change_taken_as_resolved": "26%"}, "mean bond length": {"bar": "missed, with an error in a change of 2.7% among films, against a bar of 2% and 22% for predicting no change", "least_change_taken_as_resolved": "4%"}, "mean coordination number": {"bar": "missed, with an error in a change of 13% (15% among films), against a bar of 10% and 69% for predicting no change", "least_change_taken_as_resolved": "17%"}}}, "density_g_per_cm3": {"mean": 6.484, "standard_error": 0.062, "cells": 6}, "youngs_modulus_gpa": {"mean": 153.66, "standard_error": 4.553, "cells": 5}, "refractive_index": {"mean": 2.08, "standard_error": 0.014, "cells": 4}, "static_dielectric_constant": {"mean": 18.098, "standard_error": 0.67, "cells": 4}, "tauc_gap_ev": {"mean": 4.323, "standard_error": 0.061, "cells": 4}, "mean_coordination": {"mean": 5.701, "standard_error": 0.029, "cells": 6}, "mean_bond_length_angstrom": {"mean": 1.987, "standard_error": 0.004, "cells": 6}, "formation_energy_ev_per_atom": {"mean": -3.471, "standard_error": 0.007, "cells": 6}, "reuss_lower_bound_on_youngs_modulus_gpa": 137.998, "neighbours": {"Al": {"O": {"number": 4.809, "median_distance_angstrom": 1.825}}, "Hf": {"O": {"number": 6.411, "median_distance_angstrom": 2.1}}, "O": {"Al": {"number": 0.843, "median_distance_angstrom": 1.825}, "Hf": {"number": 1.487, "median_distance_angstrom": 2.1}, "Ti": {"number": 0.771, "median_distance_angstrom": 1.945}}, "Ti": {"O": {"number": 5.642, "median_distance_angstrom": 1.945}}}, "spectrum": {"note": "Near and below the gap it includes the defect states that so fast a quench leaves.", "photon_energy_ev": [3.3, 3.8, 4.3, 4.8, 5.3, 5.8, 6.3, 6.8, 7.3], "epsilon_2": [0.0, 0.002, 0.024, 0.354, 1.218, 2.253, 2.639, 2.881, 3.472]}, "notes_on_the_results": {"remarks": ["Cell 2 gave no elastic constants. They came out unstable, which this method's noise can cause.", "HSE06's highest filled and lowest empty levels at Γ, which may be a defect's, lie 4.57, 3.81, 4.26, 4.34 eV apart in the cells. It puts the six levels on each side of the gap 1.25 eV further apart, on average, than r²SCAN does.", "Tauc's line is fitted to the cells' mean r²SCAN spectrum of independent electrons, raised by that much, where α is 30,000 to 200,000 cm⁻¹. α first reaches 10,000 cm⁻¹ at 4.60 eV and 100,000 cm⁻¹ at 5.20 eV.", "The cells' own indices are 2.069, 2.066, 2.062, 2.121, and those cells' mean density is 6.537 g/cm³."]}, "run_times": ["melt and quench on the learned potential PET-MAD-S 1.6 (with VASP's single points, to correct its pressure), 6 runs (97 to 102 atoms): 10,773 to 11,906 s each on 4 vCPUs (AMD EPYC).", "r²SCAN+rVV10 relaxation in VASP, 6 runs (97 to 102 atoms): 352 to 3,327 s each on 16 vCPUs (AMD EPYC, Intel Xeon).", "r²SCAN response to a field in VASP, 4 runs (97 to 102 atoms): 1,073 to 1,640 s each on 16 vCPUs (AMD EPYC).", "r²SCAN+rVV10 force constants in VASP, 4 runs (97 to 102 atoms): 904 to 1,972 s each on 16 vCPUs (AMD EPYC).", "r²SCAN+rVV10 elastic constants in VASP, 5 runs (97 to 102 atoms): 872 to 1,886 s each on 16 vCPUs (AMD EPYC, Intel Xeon).", "HSE06 levels in VASP, 4 runs (97 to 102 atoms): 169 to 393 s each on 16 vCPUs (AMD EPYC, Intel Xeon).", "r²SCAN optical spectrum in VASP, 4 runs (97 to 102 atoms): 404 to 990 s each on 16 vCPUs (AMD EPYC, Intel Xeon).", "r²SCAN+rVV10 elastic constants in VASP, with no result: 3,796 s on 16 vCPUs (AMD EPYC)."]}